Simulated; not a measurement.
{"fragment": "SiH3SiH2SiH2", "formula": "Si3H7", "covered_by": "Cl*, 14 in the cell, or 10.3 a nm²", "face": "C54-TiSi₂(111)", "about": "Part of a network of reactions for the thermal atomic layer deposition of TiSi2 on itself. The slab was cut from the crystal at rev-vdW-DF2's lattice (a = 4.805, b = 8.267, c = 8.541 Å), and is 6.9 Å thick, with its lowest 42% of atoms held and Si outermost. In rev-vdW-DF2 it had the lowest surface energy of 26 endings of 9 low-index faces that aren't polar, each in its smallest cell, at chemical potentials midway between those of the film's equilibria with its two neighbouring solids. In rev-vdW-DF2's tests of this slab with Cl, CO and an adatom, a finer k-mesh than the energies' moved an energy of adsorption by up to 0.01 eV (1.1%), a wider cell (where the site was the same) by 0.006 eV (0.5%), and more held layers by 0.04 eV (3.5%), where the percentages are of those energies' mean size. The film is taken to be this form of the crystal, though it may grow in another, or be amorphous.", "method": "Plane-wave PAW DFT in our DFT code. rev-vdW-DF2 made the structures and vibrations, from starts that learned potentials proposed, and r²SCAN+rVV10, optB88-vdW and RPBE are single points on those structures. optB88-vdW is close kin to rev-vdW-DF2, so their agreement shows little. RPBE has no dispersion, so it binds large fragments too weakly, to the slab and to each other. A star marks what is adsorbed. Energies are electronic, with no zero-point energy unless they say so. PET-MAD ran with D3 dispersion. The slab is Ti24Si48, with its lowest 30 atoms held, in a cell of 1.36 nm² by 27.5 Å, with a dipole correction. Its k-mesh is 2×2 shifted for structures and 3×3 for energies, which are extrapolated from a Gaussian smearing of 0.2 eV. Each energy had a search for lower electronic states. rev-vdW-DF2's also tested for a magnet, and the other methods have spin only where it found one. In a bond or a structure the slab's atoms are marked (s) and the layer's (l), and z is from the slab's highest atom under the layer alone. Atoms count as bonded within 1.22 times the sum of their covalent radii plus 0.1 Å, and hollows of different stacking aren't told apart. Wavenumbers are with the slab held still, so by the reduced mass the stretch of a bond to one of its atoms is too low, by up to about half where that atom is much the lighter. The layer is held still too, so the stretch of a heavy atom's bond to one of its light atoms can be several times too low. The layer's copies are spectators, and whatever the equation names is added to them. Every structure has that same count, which stay whole on the slab but are arranged anew, and its energy is taken against the layer alone, as its own search arranged it, which needn't be the lowest way. What is added can squeeze the spectators into the rest of a small cell, which can cost more than on a wide face at this coverage. Only a metal atom that is added, bare or in a complex, may bond to spectators, and not if one of its ligands is their like. Any other bond to one counts as another species, and so as another step. Whether such a layer would form, or last at a process's temperature, isn't tested here.", "the_layer_alone_in_rev-vdW-DF2": {"copies_by_their_bonds": {"Cl to 1 Si and 1 Ti": 6, "Cl to 1 Si": 6, "Cl to 1 Si and 2 Ti": 2}, "it_rebuilds_the_face": "It moves atoms of the slab by up to about 1.6 Å."}, "known_errors": ["Against 9 binding energies of H, O and small molecules on Ru, Rh and Ir, derived from measurements, the mean absolute error was 0.33 eV (29% of the mean size) in rev-vdW-DF2, 0.49 (43%) in r²SCAN+rVV10, 0.33 (29%) in optB88-vdW and 0.29 (25%) in RPBE. In rev-vdW-DF2, all of them were too strong. RPBE's error is mostly that of NH₃ and two alkanes, which it binds too weakly or not at all. In rev-vdW-DF2, 7 differences between them of over 0.2 eV (0.61 on average) were 25% off, and 100% had the right sign. So rev-vdW-DF2 missed our pass mark (0.2 eV and 25%, with differences under 50% off and 85% right in sign). Trends between faces are barely tested. No measured case had a halogen, a precursor or a large ligand, or was on Mo or a compound.", "That check is of clean faces. Among spectators only two values were checked, water's binding among O on Ru and CO's barrier to burning among O on Rh (with 0.44 of a layer, against the measured 0.5), and the mean absolute error was 0.18 eV (20% of the mean size) in rev-vdW-DF2, 0.33 (37%) in r²SCAN+rVV10, 0.18 (21%) in optB88-vdW and 0.27 (30%) in RPBE. These are too few for a pass.", "A lower arrangement may exist. A fragment that is no step's reactant has seldom had such a start.", "Of 161 random states and tops on covered faces, a search twice as long from another seed found one lower by over 0.1 eV for 29 (18%), by 1.12 eV at most, and only a higher one for 25. It found one for 1 of the 2 that had none.", "In 14 random cases with no spin in the narrower cells, VASP's r²SCAN+rVV10 gave the saddles' heights over their two ends within 0.008 eV of this program's on average (1.0% of their mean size), and 0.04 eV at worst."], "search": "The learned potential PET-MAD relaxed 68 starts, and then 32 changes to the lowest. Some were set aside, as a spectator rose out of contact with the slab (19 starts); one of the slab's atoms left its site (15 starts); it bonded to a spectator (5 starts); it broke up (5 starts). Another learned potential relaxed the lowest again. DFT relaxed 5 of the proposed structures.", "reaction": "3 SiH4(g) → SiH3SiH2SiH2* + 2.5 H2(g)", "its_energy_eV": {"covered": {"rev-vdW-DF2": 0.28, "r²SCAN+rVV10": 0.25, "optB88-vdW": 0.26, "RPBE": 1.6, "range": "1.35 eV, 226% of their mean size (0.03 eV without RPBE)", "signs": "agree"}, "clean": {"rev-vdW-DF2": -0.8, "r²SCAN+rVV10": -0.8, "optB88-vdW": -0.6, "RPBE": 0.43}}, "rise_from_the_clean_face_eV": {"rev-vdW-DF2": 1.07, "r²SCAN+rVV10": 1.05, "optB88-vdW": 0.87, "RPBE": 1.17, "range": "0.30 eV, 29% of their mean size (0.20 eV without RPBE)", "signs": "agree"}, "in_rev-vdW-DF2": {"bonded": "Si to 1 Si and 1 Ti; H to 1 Ti", "bonded_on_the_clean_face": "Si to 1 Si and 1 Ti; Si to 1 Ti; H to 1 Si and 1 Ti", "bonds_to_the_slab_Å": {"Si1–Si(s)": [2.35], "Si1–Ti(s)": [3.1], "H3–Ti(s)": [1.92]}, "own_bonds_Å": {"Si1–H2": 1.5, "Si1–H3": 1.57, "Si1–Si4": 2.36, "Si4–H5": 1.49, "Si4–H6": 1.5, "Si4–Si7": 2.36, "Si7–H8": 1.49, "Si7–H9": 1.49, "Si7–H10": 1.49}, "bader_charge_e": 0.16, "bader_charges_e": {"Si1": 1.16, "Si4": 1.4, "Si7": 2.02}, "work_function_eV": {"the_layer_alone": 5.39, "with_it": 5.12}, "wavenumbers_cm-1": "41 57 83 102 110 118 191 291 361 404 430 492 511 549 626 643 706 743 845 897 912 918 1093 1665 2126 2150 2153 2159 2166 2173", "to_the_nearest_spectators_Å": ["H2–Cl(l) 2.68", "Si1–Cl(l) 2.93", "Si4–Cl(l) 3.33"], "structure_Å": "Si1 0.00 0.00 1.18; H2 0.99 -1.12 1.22; H3 -1.01 -0.62 0.15; Si4 -0.89 0.27 3.36; H5 -2.27 0.84 3.33; H6 0.03 1.28 3.99; Si7 -0.72 -1.82 4.42; H8 -2.07 -2.33 4.80; H9 0.11 -1.69 5.66; H10 -0.06 -2.80 3.50; Ti(s) -1.51 0.17 -1.53; Si(s) 1.24 1.72 0.18; Cl(l) 2.26 -3.47 1.00; Cl(l) -2.25 1.72 0.42; Cl(l) -2.82 -1.83 1.65"}, "notes_on_the_results": {"doubts": ["SiH3SiH2SiH2*, with the layer, moves an atom of the slab by about 2.03 Å, so it doesn't simply lie on the face as that was cut."]}, "run_times": ["a search for a fragment's layers with the learned potential PET-MAD (96 atoms): 2,036 s on 16 vCPUs (AMD EPYC).", "anneals by molecular dynamics, and relaxations with a learned potential, and not DFT (86 atoms): 77 s on one shared H100.", "relaxations with a learned potential, and not DFT, 2 runs (86 to 96 atoms): 2 s each on one shared H100.", "rev-vdW-DF2 relaxation of a slab in our DFT code, 10 runs (86 to 96 atoms): 74 to 394 s each on 16 vCPUs (AMD EPYC, Intel Xeon).", "rev-vdW-DF2 single point on a slab in our DFT code, with a search for lower electronic states, 6 runs (86 to 96 atoms): 29 to 559 s each on 16 vCPUs (AMD EPYC, Intel Xeon).", "a search for a fragment's poses with the learned potential PET-MAD (82 atoms): 626 s on 16 vCPUs (AMD EPYC).", "a search for a fragment's poses among spectators with the learned potential PET-MAD (96 atoms): 492 s on 16 vCPUs (Intel Xeon).", "r²SCAN+rVV10 single point on a slab in our DFT code, with a search for lower electronic states, 3 runs (86 to 96 atoms): 132 to 165 s each on 16 vCPUs (AMD EPYC, Intel Xeon).", "optB88-vdW single point on a slab in our DFT code, with a search for lower electronic states, 3 runs (86 to 96 atoms): 48 to 102 s each on 16 vCPUs (AMD EPYC, Intel Xeon).", "RPBE single point on a slab in our DFT code, with a search for lower electronic states, 3 runs (86 to 96 atoms): 40 to 51 s each on 16 vCPUs (AMD EPYC, Intel Xeon).", "rev-vdW-DF2 force constants of an adsorbate by finite differences in our DFT code, 2 runs (96 atoms): 543 to 573 s each on 16 vCPUs (AMD EPYC)."]}